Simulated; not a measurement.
{"title": "Diffusion of O through CoAl, as an interstitial", "series": ["Light impurities in CoAl, between the sites", "O in intermetallic compounds, between the sites"], "method": "Plane-wave PAW DFT in VASP 6.6.1, in a neutral periodic cell of the ideal crystal, of fixed size, with no spin–orbit coupling. The supercells have no spin, though PBEsol tested the guest's main structures for a moment. The learned potentials PET-MAD-S 1.6 and PET-OMAD-S 1.0 proposed structures and shaped the optimiser's steps, and give none of the values. r²SCAN relaxed them with quicker settings: a coarse 2×2×2 k-mesh, a smearing of 0.2 eV, a cutoff of 400 eV, and softer PAW datasets, some with fewer semicore shells. Those also gave the guest's force constants, by central differences with the host held still. Its final energies are single points at 500 eV, with the recommended or harder datasets, on a 5×5×5 mesh in the coarse mesh's density (Harris's energy), extrapolated from a smearing of 0.1 eV to none. For those each structure was given any symmetry that it had within 0.1 Å, and stretched to those datasets' lattice, which was relaxed at 800 eV. r²SCAN+rVV10, PBEsol and RPBE gave single points at those structures on the coarse mesh, stretched to each one's own lattice (for r²SCAN+rVV10 only to first order, by the pressure), and take r²SCAN's correction for the mesh and its force constants. Each relaxed its own gases and elements.", "search": "Between them the potentials found 9 forms and tried 92 paths. r²SCAN's runs on those that could matter numbered 5 for single points, 1 for relaxations and 5 for searches for saddles. Each new saddle that converged was followed down to its ends. Twenty random cases were searched again, harder and from another seed but with the same potentials. They gave no path that was over 0.02 eV (1%) lower. The guest may push out a host atom that stays near, but the crystal has no other defect. In a real film, grain boundaries are often much faster than the lattice.", "definitions": "A migration barrier is the highest saddle of the lowest path found on which the guest can travel without end in those directions, over its lowest form. Directions are on the conventional cell's three axes. The diffusivity is a lone interstitial's, from harmonic transition-state theory for each hop found, summed over the crystal's network of them. It counts only the guest's own vibrations, and leaves out the host's, tunnelling, recrossing, expansion, melting and changes of phase. The theory fails where a barrier is under a few kT, and an error of 0.1 eV is 0.75 decades at 400 °C. The activation energy and D₀ are those of the tangent to ln D against 1/kT. The permeability is the interstitials' steady flux times a film's thickness, with 1 bar of each named gas on one side and no guest on the other. It assumes a dilute solution, surfaces in equilibrium with the gases, and that no compound of the guest forms, so under a reactive gas it's only a coefficient, to be scaled down to the guest's real activity. A relaxation volume is the defect's swelling of the crystal at a fixed shape: the rise in the cell's pressure times its volume, over the bulk modulus for an even scaling of the perfect crystal. A free crystal's can differ much where the crystal is anisotropic or its atoms shift under pressure, and a small one even in sign. The strain energy is roughly what the even swelling would release, and hasn't been taken off.", "known_errors": "The main method was set against measurements of B, C, N or O in compounds: 1 of its activation energies was off by 8% (0.17 eV too high). That had too few cases for a verdict. Any other quantity here is unchecked. In tests, a still finer mesh moved barriers by up to 0.04 eV (3%) in eight cases, harder datasets at 600 eV by up to 0.01 eV (1%) in six, and a self-consistent density by as much in five. The fine mesh's own correction can be 0.2 eV (about 10%), so the path that the coarse one chose may not be quite the lowest. The cell's size wasn't tested. Relaxation volumes come from the coarse mesh, and were up to 12% off for five interstitials, and probably about 20% for copper's vacancy, though one doubtful test gave 50%. A hop that seemed to lie well under the highest had only one single point, which can miss its top.", "doubts": ["In tests with spin in another program, r²SCAN gave this crystal moments, alone or around a vacancy, which are probably an error of that functional. These runs leave them out."], "host": {"name": "CoAl", "structure": "CsCl type", "space_group": "Pm-3m (221)", "r²SCAN lattice constants, Å": [2.822, 2.822, 2.822], "r²SCAN bulk modulus, under a uniform stretch with no relaxation, GPa": 198, "supercell": "108 sites, about 12 Å or more from their images", "formation energy, eV per atom": {"r²SCAN": -0.57, "r²SCAN+rVV10": -0.56, "PBEsol": -0.63, "RPBE": -0.58}, "r²SCAN mean Bader charges, e": {"Co": -2.05, "Al": 2.05}}, "traps": "In r²SCAN, the Al vacancy binds this guest by 1.91 eV. That vacancy isn't a plain one: with the guest a host atom takes another element's site. In r²SCAN, the Co vacancy binds this guest by 2.14 eV. With vacancies in equilibrium, r²SCAN has at most about 10^-8 of the guests as interstitials at 400 °C. So a measured diffusivity would be that much lower, unless the guest moves faster with vacancies, which wasn't calculated. Such traps lower the effective diffusivity, but not the steady permeation by interstitials.", "values": {"migration barrier in all three dimensions, eV": {"static": {"r²SCAN": 0.45, "r²SCAN+rVV10": 0.46, "PBEsol": 0.38, "RPBE": 0.26}, "with zero-point energies": {"r²SCAN": 0.44, "r²SCAN+rVV10": 0.46, "PBEsol": 0.38, "RPBE": 0.26}}, "agreement": "r²SCAN, r²SCAN+rVV10, PBEsol and RPBE put the lowest static barrier from 0.26 to 0.46 eV, a spread of 44% of r²SCAN's value. Only r²SCAN is at its own minimum and saddle, which may explain part of that.", "diffusivity": {"log₁₀ D, with D in m²/s": {"100 °C": {"r²SCAN": -13.3, "r²SCAN+rVV10": -13.6, "PBEsol": -12.5, "RPBE": -10.8}, "400 °C": {"r²SCAN": -10.6, "r²SCAN+rVV10": -10.8, "PBEsol": -10.2, "RPBE": -9.3}, "800 °C": {"r²SCAN": -9.4, "r²SCAN+rVV10": -9.5, "PBEsol": -9.1, "RPBE": -8.5}}, "activation energy at 400 °C, eV": {"r²SCAN": 0.45, "r²SCAN+rVV10": 0.46, "PBEsol": 0.39, "RPBE": 0.26}, "log₁₀ D₀ at 400 °C, with D₀ in m²/s": {"r²SCAN": -7.3, "r²SCAN+rVV10": -7.3, "PBEsol": -7.3, "RPBE": -7.3}}, "log₁₀ of the permeability, in atoms m⁻¹ s⁻¹": {"under O₂": {"100 °C": {"r²SCAN": 9.3, "r²SCAN+rVV10": 10.4, "PBEsol": 13.5, "RPBE": 8.6}, "400 °C": {"r²SCAN": 13.0, "r²SCAN+rVV10": 13.6, "PBEsol": 15.4, "RPBE": 12.6}, "800 °C": {"r²SCAN": 14.8, "r²SCAN+rVV10": 15.2, "PBEsol": 16.3, "RPBE": 14.6}}, "under H₂O and H₂": {"100 °C": {"r²SCAN": -19.0, "r²SCAN+rVV10": -17.9, "PBEsol": -16.8, "RPBE": -18.2}, "400 °C": {"r²SCAN": -1.5, "r²SCAN+rVV10": -0.9, "PBEsol": -0.3, "RPBE": -1.0}, "800 °C": {"r²SCAN": 6.8, "r²SCAN+rVV10": 7.1, "PBEsol": 7.5, "RPBE": 7.0}}}}, "the lowest form, in r²SCAN": {"form": "The guest lies 1.41 Å from the nearest site, which is one of Co.", "guest's nearest atoms' distances, Å": {"Co": [1.81, 1.81], "Al": [1.99, 1.99, 1.99, 1.99]}, "guest's Bader charge, e": -1.65, "guest's Bader volume, Å³": 9.2, "quanta of the guest's vibrations, meV": [24, 24, 99], "relaxation volume, Å³": 9.7, "strain energy of the fixed cell, eV": 0.05, "atoms around the guest (x y z from it, Å)": "Co 1.81 0.00 0.00; Co -1.81 0.00 0.00; Al 0.00 1.40 -1.40; Al 0.00 1.40 1.40; Al 0.00 -1.40 -1.40; Al 0.00 -1.40 1.40; Co -1.44 -2.81 0.00; Co -1.44 0.00 2.81; Co 1.44 2.81 0.00; Co 1.44 0.00 -2.81; Co -1.44 0.00 -2.81; Co -1.44 2.81 0.00; Co 1.44 0.00 2.81; Co 1.44 -2.81 0.00"}, "the highest saddle for travel in all three dimensions, in r²SCAN": {"on a hop in which": "the guest moves 1.99 Å", "form": "The guest lies 1.41 Å from the nearest site, which is one of Al.", "guest's nearest atoms' distances, Å": {"Al": [1.73, 1.73], "Co": [2.01, 2.01, 2.13, 2.13]}, "guest's Bader charge, e": -1.52, "guest's Bader volume, Å³": 8.9, "quanta of the guest's vibrations across the path, meV": [33, 104], "relaxation volume, Å³": 11.2, "strain energy of the fixed cell, eV": 0.06, "atoms around the guest (x y z from it, Å)": "Al -1.72 0.00 -0.11; Al 1.72 0.00 -0.11; Co 0.00 1.50 1.34; Co 0.00 -1.50 1.34; Co 0.00 -1.46 -1.55; Co 0.00 1.46 -1.55; Al 1.43 0.00 2.74; Al -1.43 0.00 2.74; Al 1.44 -2.85 -0.10; Al -1.44 -2.85 -0.10; Al 1.44 2.85 -0.10; Al -1.44 2.85 -0.10; Al 1.43 0.00 -2.93; Al -1.43 0.00 -2.93; Co 2.85 -1.43 1.33; Co -2.85 1.43 1.33; Co -2.85 -1.43 1.33; Co 2.85 1.43 1.33"}, "path": {"about": "These hops can be repeated without end, with any steps between forms that differ by under 0.35 Å, which are taken to have no barrier and aren't listed. Energies here are r²SCAN's with the quicker settings, which can be 0.1 eV or more off, over form A, which is the lowest. A form with no energy wasn't fully relaxed in DFT, and its shape may be a learned potential's.", "forms": {"A": {"energy, eV": 0.0, "form": "The guest lies 1.41 Å from the nearest site, which is one of Co.", "guest's nearest atoms' distances, Å": {"Co": [1.81, 1.81], "Al": [1.99, 1.99, 1.99, 1.99]}}}, "hops": [{"from": "A", "to": "A", "in which": "the guest moves 1.99 Å", "top, eV": 0.35}]}, "notes_on_the_results": {"doubts": ["With the quicker settings, which chose the path, r²SCAN's barrier was 0.35 eV."]}, "run_times": ["a perfect crystal, relaxed in r²SCAN in VASP, 4 runs (1 to 2 atoms): 50 to 189 s each on 32 vCPUs (AMD EPYC, Intel Xeon).", "a perfect crystal, relaxed in PBEsol in VASP, 3 runs (1 to 2 atoms): 21 to 140 s each on 32 vCPUs (AMD EPYC).", "a perfect crystal, relaxed in RPBE in VASP, 3 runs (1 to 2 atoms): 27 to 172 s each on 32 vCPUs (AMD EPYC).", "a perfect crystal, relaxed in r²SCAN+rVV10 in VASP, 3 runs (1 to 2 atoms): 52 to 237 s each on 32 vCPUs (AMD EPYC).", "a reference gas, relaxed in r²SCAN in VASP, with its vibrations, 3 runs (2 to 3 atoms): 197 to 478 s each on 16 vCPUs (AMD EPYC).", "a reference gas, relaxed in PBEsol in VASP, with its vibrations, 3 runs (2 to 3 atoms): 195 to 297 s each on 16 vCPUs (AMD EPYC, Intel Xeon).", "a reference gas, relaxed in RPBE in VASP, with its vibrations, 3 runs (2 to 3 atoms): 90 to 297 s each on 16 vCPUs (AMD EPYC, Intel Xeon).", "a reference gas, relaxed in r²SCAN+rVV10 in VASP, with its vibrations, 3 runs (2 to 3 atoms): 550 to 1,077 s each on 16 vCPUs (AMD EPYC).", "single points in r²SCAN and r²SCAN+rVV10 in VASP, with Bader charges by critic2, and r²SCAN's levels on the fine mesh, 3 runs (108 to 109 atoms): 1,360 to 3,402 s each on 32 vCPUs (AMD EPYC, Intel Xeon).", "a PBEsol single point in VASP, on the coarse mesh, 3 runs (108 to 109 atoms): 536 to 937 s each on 16 vCPUs (AMD EPYC, Intel Xeon).", "a RPBE single point in VASP, on the coarse mesh, 3 runs (108 to 109 atoms): 557 to 975 s each on 16 vCPUs (AMD EPYC).", "a search for forms and paths with the learned potential PET-MAD-S 1.6, which only proposes structures (109 atoms): 1,669 s on 8 vCPUs (Intel Xeon).", "a search for forms and paths with the learned potential PET-OMAD-S 1.0, which only proposes structures (109 atoms): 917 s on 8 vCPUs (AMD EPYC).", "the choice of the next runs, with any further paths from the learned potential PET-MAD-S 1.6, 6 runs: 1 to 589 s each on 4 vCPUs (AMD EPYC, Intel Xeon).", "a r²SCAN single point in VASP, to screen a proposed structure, 5 runs (109 atoms): 763 to 1,120 s each on 16 vCPUs (AMD EPYC, Intel Xeon).", "a r²SCAN relaxation in VASP, with the guest's force constants (109 atoms): 5,300 s on 32 vCPUs (AMD EPYC).", "a r²SCAN search for a saddle in VASP, with the guest's force constants and a descent to its ends, 4 runs (109 atoms): 1,862 to 8,953 s each on 32 vCPUs (AMD EPYC, Intel Xeon).", "a r²SCAN search for a saddle in VASP, from an elastic band, with the guest's force constants and a descent to its ends (109 atoms): 12,230 s on 32 vCPUs (AMD EPYC).", "PBEsol single points in VASP, with and without spin, 2 runs (109 atoms): 1,328 to 2,784 s each on 16 vCPUs (AMD EPYC, Intel Xeon)."]}